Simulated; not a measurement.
{"formula": "Ti2PdAl8", "space_group": "P4/mmm", "property": "Bader charges", "method": {"name": "r²SCAN, with Bader's analysis of the density", "program": "our DFT code", "known_error": "In our tests on over 100 crystals, our DFT code's and VASP's mean charges of an element differed by 0.01 e in the median, and by about 0.3 e at most, in perchlorates, where our DFT code's match a calculation with all the electrons."}, "notes": ["Sites are numbered by element in the order of the structure's list, and are given only where an element's atoms differ by 0.05 e or more.", "A Bader charge is not an oxidation state: in a salt it's usually smaller, and in an alloy it also counts how the atoms share the space.", "Our own script averages the atoms' charges, and gives any maximum of the density on a bond between two like atoms of a non-metal or metalloid to those atoms.", "Electrons between the atoms, as in an electride, count as an atom's unless the density has a maximum there."], "values": {"mean_charges_e": {"Ti": 0.91, "Pd": -3.66, "Al": 0.23}, "charges_of_unlike_sites_e": {"Al1": -0.31, "Al2": -0.27, "Al3": 0.75}, "mean_basin_volumes_Å3": {"Ti": 12.3, "Pd": 32.4, "Al": 14.8}}, "structure": {"cell": {"a": 4.067, "c": 10.622}, "sites": [["Ti", "2g", 0, 0, 0.3211], ["Pd", "1a", 0, 0, 0], ["Al", "2e", 0, 0.5, 0.5], ["Al", "2h", 0.5, 0.5, 0.3143], ["Al", "4i", 0, 0.5, 0.1379]], "relaxed_in": "r²SCAN", "starting_structure": "a calculated one from the Alexandria database"}, "ground_state": {"method": "r²SCAN", "program": "our DFT code", "energy_above_hull_meV_per_atom": 59, "magnetic_order": "none"}, "run_times": {"this_property": ["Our DFT code, r²SCAN single point with Bader charges (11 atoms, 486 k-points): 23 s on 4 vCPUs (AMD EPYC)."]}}